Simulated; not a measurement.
{"formula": "Hf2Ru5SiB2", "space_group": "P4/mbm", "property": "relaxed structure and formation energy", "method": {"name": "r²SCAN", "program": "dft", "known_error": "On alloys and other crystals with few anions or none in our tests, it missed measured formation enthalpies by 0.05 eV per atom and volumes by 1.5% on average. Its competing phases and elements may have used any of our builds. Put on one zero, their energies agreed within 0.13 meV per atom in nine of ten, but about one magnetic run in fifty ended in another state."}, "notes": ["A learned potential took the relaxation's first steps, and DFT finished it. No distortion of lower symmetry was looked for, except any that an order of spins or orbitals brings, so the crystal may be unstable against one.", "The values with spin–orbit coupling rest on a further run, with no atom moved. All the others leave it out.", "The hull is built from a list of measured and predicted phases of these elements, in the same method. Most of those were relaxed by a learned potential and then loosely by DFT, which in a few left the potential's cell as it was.", "In our tests the cohesive energies of 22 transition metals missed by 0.4 eV per atom on average, and a compound carries its elements' errors in proportion.", "The states at the Fermi level are averaged over about 0.1 eV.", "A label such as Ru1 counts that element's sites, in the structure's order.", "Our list of phases has no other structure of this formula, so none was compared."], "values": {"formation_energy_eV_per_atom": -0.797, "energy_above_hull_meV_per_atom": 0, "cohesive_energy_eV_per_atom": 6.92, "band_gap_eV": 0.0, "states_at_fermi_level_per_eV_per_atom": 0.36, "unenhanced_sommerfeld_coefficient_mJ_per_K2_per_mol_of_atoms": 0.85, "density_g_per_cm3": 11.73, "volume_Å3_per_atom": 12.91, "magnetic_order": "none", "formation_energy_with_spin_orbit_eV_per_atom": -0.798, "band_gap_with_spin_orbit_eV": 0.0, "states_at_fermi_level_with_spin_orbit_per_eV_per_atom": 0.37, "dimensions_of_bonding": 3, "is_polar": false, "nearest_neighbours_Å": {"Ru–B": 2.2, "Ru–Si": 2.55, "Hf–B": 2.62}, "neighbours": {"Hf": "3 B (1 at 2.62 and 2 at 2.81 Å), 10 Ru (2 at 2.75, 4 at 2.82 and 4 at 2.91 Å) and 2 Hf at 3.02 Å", "Ru1": "4 B at 2.22 Å, 6 Ru (4 at 2.74 and 2 at 3.02 Å) and 4 Hf at 2.75 Å", "Ru2": "2 B at 2.20 Å (87° apart), 2 Si at 2.55 Å, 6 Ru at 2.74 to 3.02 Å and 4 Hf (2 at 2.82 and 2 at 2.91 Å)", "Si": "8 Ru at 2.55 Å [cube]", "B": "6 Ru (4 at 2.20 and 2 at 2.22 Å) and 3 Hf (1 at 2.62 and 2 at 2.81 Å)"}, "shortest_distances_of_other_pairs_Å": {"Si–Si": 3.02, "Hf–Si": 3.41}, "lowest_mixture_of_other_formulas": [{"formula": "Hf2Ru5B4", "space_group": "Pbam", "share_of_atoms": 0.55, "formation_energy_eV_per_atom": -0.624, "structure_is_by_analogy": true}, {"formula": "Ru2HfSi", "space_group": "Fm-3m", "share_of_atoms": 0.4, "formation_energy_eV_per_atom": -0.844, "structure_is_from": "the Materials Project"}, {"formula": "Ru", "share_of_atoms": 0.05}], "energy_above_that_mixture_meV_per_atom": -116}, "structure": {"cell": {"a": 9.24, "c": 3.025}, "sites": [["Hf", "4g", 0.1754, 0.6754, 0], ["Ru", "2c", 0, 0.5, 0.5], ["Ru", "8j", 0.069, 0.2111, 0.5], ["Si", "2a", 0, 0, 0], ["B", "4g", 0.3756, 0.8756, 0]], "relaxed_in": "r²SCAN", "before_relaxation": {"source": "a calculated one from the Alexandria database", "space_group": "P4/mbm", "cell": {"a": 9.302, "c": 3.043}, "sites": [["Hf", "4g", 0.1755, 0.6755, 0], ["Ru", "2c", 0, 0.5, 0.5], ["Ru", "8j", 0.0689, 0.2112, 0.5], ["Si", "2a", 0, 0, 0], ["B", "4g", 0.3755, 0.8755, 0]]}}, "notes_on_the_results": {"notes": ["The formation energy is relative to hcp Hf, hcp Ru, diamond Si and α-rhombohedral B.", "The relaxed crystal is itself among the listed phases, one from Alexandria.", "No lower state came from starting with parallel spins."]}, "run_times": {"relaxation_and_ground_state": ["The learned potential PET-MAD, first guess at the structure, which DFT may not use (20 atoms): 14 s on 4 vCPUs (AMD EPYC).", "r²SCAN single point, 4 runs (20 atoms): from 18 s (126 k-points, light settings) to 37 s (126 k-points, spin-polarised, light settings) on 4 vCPUs (AMD EPYC), summing to 1.8 min.", "r²SCAN single point (20 atoms, 352 k-points): 13 s on 16 vCPUs (AMD EPYC).", "r²SCAN relaxation, 2 runs (20 atoms): 14 s (144 k-points, 6 steps) and 18 s (352 k-points, 4 steps) on 16 vCPUs (AMD EPYC).", "r²SCAN single point with band energies (20 atoms, 162 k-points, bands at 114 k-points): 19 s on 16 vCPUs (AMD EPYC).", "r²SCAN single point with density of states (20 atoms, 108 k-points, 864-point k-mesh for the density of states): 18 s on 16 vCPUs (AMD EPYC).", "r²SCAN+SOC single point with density of states (20 atoms, 108 k-points, 864-point k-mesh for the density of states): 57 s on 16 vCPUs (AMD EPYC).", "Together these used 45 vCPU-minutes."]}}